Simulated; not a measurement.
{"guest": "Ag", "face": "NbSi₂(10-12)", "about": "Ag in place of Si, from the face inwards. That bears on whether it gathers at the face of a growing film of NbSi2, or is buried in it. The face was cut from the crystal with a = 4.81, c = 6.61 Å, with Si outermost.", "method": "Plane-wave PAW DFT in VASP 6.6.1, with its usual datasets at 450 eV. rev-vdW-DF2 made the structures, from the proposals of the learned potential PET-MAD. RPBE, BEEF-vdW and r²SCAN+rVV10 are single points on those, with all lengths scaled to each one's own lattice. The face is an ideal one, in a small cell with no other defect, and energies are electronic unless they say otherwise. The slab is Nb24Si52, 10.2 Å thick with its lowest 24 atoms held, in a cell of 1.02 nm² by 23.9 Å. Its k-mesh is 2×2 shifted for structures and 4×3 shifted for energies, which are extrapolated from a Gaussian smearing of 0.2 eV, and have a dipole correction. The slab's runs have no spin, and each state was tested for a magnet from one start in rev-vdW-DF2. As the clean slab relaxed, an atom moved by 0.39 Å from the ideal cut. Against rev-vdW-DF2's, lengths are +0.5% in RPBE, +0.0% in BEEF-vdW, -0.4% in r²SCAN+rVV10. The guest is counted from solid Ag, and the atom that it replaces from solid Si, which needn't be in equilibrium with this compound.", "search": "One Si atom was replaced in each of 4 of its planes. At each site, PET-MAD relaxed 32 starts up to 1.5 Å off the site, and DFT the lowest one or two that stayed within 2.4 Å of it and left the other atoms on theirs. Any structure in which whole planes of the film had slid was set aside, even if lower, since these values are for the unfaulted film. The guest may be lower between the atoms, on top of the face, or where a neighbour has filled the site, none of which is sought here, and nor is any barrier.", "known_errors": ["Our check against measurements, mostly quoted ones, had only lone atoms in pure metals, with no halogen and only two on a lattice site. It added the interstitials' zero-point energies. For the deepest H's energy against the enthalpy of solution in the bulk, in 14 cases (H), rev-vdW-DF2 was off by a mean 0.11 eV (24% of their mean size), and by 21% in the changes between them, which met our mark. The first figure is 42% in RPBE, 52% in BEEF-vdW and 23% in r²SCAN+rVV10. For the face's state against the deepest, beside the enthalpy of segregation, in 15 cases (C, S, Si and H), rev-vdW-DF2 was off by a mean 0.29 eV (23% of their mean size), and by 56% in the changes between them, which missed our mark. The first figure is 25% in RPBE, 25% in BEEF-vdW and 30% in r²SCAN+rVV10. Those on a lattice site were off by 0.70 eV (50%) and 0.75 eV (79%), against measurements that we had marked beforehand as weak.", "In random samples, the differences between a case's states and tops moved by a mean 0.01 eV (1% of their mean size) and at most 0.10 eV, in 174 cases, with two more k-points each way in rev-vdW-DF2. Lone atoms' formation energies then moved by a mean 0.01 eV (1% of their mean size) and at most 0.14 eV, in 171 cases. The Bader charges' grid wasn't tested.", "Our DFT code, a second code with its own datasets, differed on the energies between states and tops by a mean 0.02 eV (1% of their mean size) and at most 0.14 eV, in 122 cases, and in r²SCAN+rVV10 by a mean 0.02 eV (1% of their mean size) and at most 0.15 eV, in 122 cases. It didn't repeat the formation energies.", "On lattice sites, a larger slab moved those differences in rev-vdW-DF2 by a mean 0.11 eV (13% of their mean size) and at most 0.53 eV, in 18 cases, and the formation energies by a mean 0.09 eV (5% of their mean size) and at most 0.59 eV, in 20 cases.", "Between the atoms, a larger slab moved those differences in rev-vdW-DF2 by a mean 0.08 eV (4% of their mean size) and at most 0.37 eV, in 9 cases, and the formation energies by a mean 0.05 eV (4% of their mean size) and at most 0.20 eV, in 9 cases.", "With three times the starts, on the same potential, 1 of 119 states and 1 of 15 tops were new or over 0.05 eV lower."], "sites": [{"site_under_the_outermost_atoms_Å": 0.0, "the_guest_lies": "in the site", "formation_energy_eV": {"rev-vdW-DF2": 1.43, "RPBE": 1.28, "BEEF-vdW": 1.27, "r²SCAN+rVV10": 1.67, "range": "0.40 eV, 28% of their mean size", "signs": "agree"}, "energy_over_that_at_4.1_Å_eV": {"rev-vdW-DF2": -0.95, "RPBE": -1.21, "BEEF-vdW": -1.37, "r²SCAN+rVV10": -0.94, "range": "0.43 eV, 38% of their mean size", "signs": "agree"}, "in_rev-vdW-DF2": {"move_off_the_site_Å": 0.65, "height_over_the_clean_face's_outermost_atoms_Å": 0.62, "nearest_neighbours_Å": {"Nb": [2.84, 2.9, 3.02], "Si": [3.01, 3.06, 3.32]}, "bader_charge_e": -0.31, "largest_move_of_a_film_atom_Å": 0.08, "it_and_its_neighbours_Å": "Ag 0.00 0.00 0.62; Nb 1.07 -1.92 -1.17; Nb 2.32 1.06 -0.76; Si -0.10 2.19 -1.45; Nb -2.48 1.04 -0.75; Si -1.33 -0.91 -1.98; Si -1.24 -2.92 -0.37"}}, {"site_under_the_outermost_atoms_Å": 0.4, "the_guest_lies": "in the site", "formation_energy_eV": {"rev-vdW-DF2": 1.12, "RPBE": 0.98, "BEEF-vdW": 1.0, "r²SCAN+rVV10": 1.3, "range": "0.32 eV, 29% of their mean size", "signs": "agree"}, "energy_over_that_at_4.1_Å_eV": {"rev-vdW-DF2": -1.26, "RPBE": -1.5, "BEEF-vdW": -1.64, "r²SCAN+rVV10": -1.31, "range": "0.38 eV, 27% of their mean size", "signs": "agree"}, "in_rev-vdW-DF2": {"move_off_the_site_Å": 0.52, "height_over_the_clean_face's_outermost_atoms_Å": 0.12, "nearest_neighbours_Å": {"Nb": [2.87, 2.92, 3.02], "Si": [2.89, 2.91, 3.3, 3.31]}, "bader_charge_e": -0.28, "largest_move_of_a_film_atom_Å": 0.06, "it_and_its_neighbours_Å": "Ag 0.00 0.00 0.12; Nb -1.16 -2.00 -1.58; Si 1.23 -0.92 -2.33; Si 0.07 2.06 -1.94; Nb -2.37 1.08 -1.21; Nb 2.50 1.05 -1.21; Si 1.29 -2.93 -0.66; Si 1.27 3.05 -0.01"}}, {"site_under_the_outermost_atoms_Å": 1.9, "the_guest_lies": "in the site", "formation_energy_eV": {"rev-vdW-DF2": 2.42, "RPBE": 2.54, "BEEF-vdW": 2.66, "r²SCAN+rVV10": 2.65, "range": "0.24 eV, 9% of their mean size", "signs": "agree"}, "energy_over_that_at_4.1_Å_eV": {"rev-vdW-DF2": 0.04, "RPBE": 0.05, "BEEF-vdW": 0.02, "r²SCAN+rVV10": 0.04, "range": "0.03 eV, of values near zero", "signs": "too near zero to tell"}, "in_rev-vdW-DF2": {"move_off_the_site_Å": 0.09, "height_over_the_clean_face's_outermost_atoms_Å": -1.89, "nearest_neighbours_Å": {"Si": [2.59, 2.66, 2.71, 2.74, 2.82], "Nb": [2.71, 2.75, 2.77, 2.8, 2.9]}, "bader_charge_e": -0.57, "largest_move_of_a_film_atom_Å": 0.23, "it_and_its_neighbours_Å": "Ag 0.00 0.00 -1.89; Si 1.12 1.16 0.13; Si -1.22 -1.93 -3.27; Nb -1.30 2.01 -0.61; Si 0.16 -2.24 -0.37; Si 2.30 1.12 -2.87; Nb 1.20 -0.88 -4.21; Nb 2.43 -1.09 -1.12; Nb -2.47 -1.08 -1.16; Si -2.41 1.12 -2.83; Nb -0.04 2.24 -3.73"}}, {"site_under_the_outermost_atoms_Å": 4.1, "the_guest_lies": "in the site", "formation_energy_eV": {"rev-vdW-DF2": 2.38, "RPBE": 2.49, "BEEF-vdW": 2.64, "r²SCAN+rVV10": 2.61, "range": "0.26 eV, 10% of their mean size", "signs": "agree"}, "in_rev-vdW-DF2": {"move_off_the_site_Å": 0.11, "height_over_the_clean_face's_outermost_atoms_Å": -4.04, "nearest_neighbours_Å": {"Si": [2.57, 2.65, 2.69, 2.72, 2.76], "Nb": [2.76, 2.77, 2.84, 2.86, 2.88]}, "bader_charge_e": -0.54, "largest_move_of_a_film_atom_Å": 0.26, "it_and_its_neighbours_Å": "Ag 0.00 0.00 -4.04; Si 0.06 2.44 -3.24; Si 1.21 -1.88 -5.47; Si -0.06 -2.16 -2.44; Si 2.34 1.03 -4.96; Nb -0.03 0.27 -1.29; Si -2.40 1.00 -4.95; Nb -1.23 -0.88 -6.36; Nb 2.47 -1.16 -3.25; Nb 0.02 2.19 -5.88; Nb -2.50 -1.17 -3.22"}}], "run_times": ["a search with the learned potential PET-MAD, 5 runs (76 atoms): 48 to 124 s each on 16 vCPUs (AMD EPYC, Intel Xeon).", "rev-vdW-DF2 single point on a slab in our DFT code, 5 runs (76 atoms): 34 to 161 s each on 16 vCPUs (AMD EPYC, Intel Xeon).", "r²SCAN+rVV10 single point on a slab in our DFT code, 5 runs (76 atoms): 148 to 340 s each on 16 vCPUs (Intel Xeon)."]}